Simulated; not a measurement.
{"material": "amorphous C₄₆Si₂₄H₁₉N₁₁ at 2.777 g/cm³", "nominal_atomic_percent": {"C": 46.0, "H": 19.0, "N": 11.0, "Si": 24.0}, "how_its_cells_were_made": "Learned potentials (NEPs) cooled 6 melts of about 113 atoms (starting temperature 4000 K) at 8.8 to 35 K/ps, at the stated density. Of several coolings of each, the amorphous one of lowest energy was annealed by the learned potential PET-MAD. The amorphous ones were 6 from NEP89. VASP, in r²SCAN+rVV10 without spin, then relaxed each glass's atoms at 0 K. Springs hindered gas molecules from forming while it was hot. The density is an input. So fast a quench leaves far more dangling bonds than a real film has, and the composition may really crystallise or unmix.", "cell": "Number 6 of 6. One cell's values scatter about the glass's.", "atoms_in_the_cell": {"C": 52, "H": 21, "N": 13, "Si": 27}, "structure": {"method": "A learned potential's quench, last relaxed in r²SCAN+rVV10 by our DFT code.", "cubic_cell_side_angstrom": 9.825, "positions_angstrom": {"C": [[5.29, 8.09, 5.16], [2.81, 9.31, 4.81], [4.66, 3.8, 1.11], [2.34, 5.88, 5.49], [9.05, 1.38, 6.87], [4.94, 4.66, 6.19], [9.48, 0.7, 5.55], [6.6, 1.88, 5.24], [6.45, 0.14, 2.22], [8.9, 7.73, 8.12], [1.47, 8.09, 3.0], [1.07, 8.29, 9.49], [5.59, 5.13, 5.11], [7.38, 6.09, 6.58], [8.35, 0.39, 9.56], [7.69, 5.91, 4.19], [8.41, 8.65, 2.28], [0.22, 1.55, 3.28], [7.12, 8.78, 1.65], [3.54, 4.28, 6.18], [6.58, 8.02, 0.48], [2.67, 5.13, 2.58], [6.74, 5.53, 7.62], [1.39, 8.62, 7.06], [1.84, 2.29, 0.84], [2.81, 4.64, 4.92], [5.46, 4.87, 7.53], [7.39, 5.41, 8.86], [1.28, 9.49, 0.62], [4.95, 5.14, 3.8], [0.09, 4.69, 1.96], [6.92, 5.69, 5.28], [8.66, 6.91, 6.8], [9.28, 1.69, 2.03], [1.22, 4.94, 2.94], [7.82, 5.85, 1.75], [5.35, 2.66, 1.29], [5.15, 1.85, 4.54], [0.41, 8.72, 8.17], [9.25, 6.05, 1.51], [5.74, 5.35, 2.73], [8.97, 6.67, 4.38], [3.52, 4.93, 3.66], [2.82, 5.67, 6.83], [7.79, 2.13, 4.27], [5.18, 5.22, 1.33], [7.14, 5.66, 2.91], [9.17, 1.42, 4.42], [8.8, 7.7, 5.5], [1.7, 8.62, 4.26], [1.53, 1.01, 9.7], [6.8, 2.76, 1.27]], "H": [[1.89, 7.65, 7.01], [6.51, 2.86, 5.73], [6.22, 7.58, 4.95], [4.45, 7.52, 4.79], [7.97, 3.22, 4.23], [1.92, 6.75, 5.03], [6.24, 9.7, 3.26], [9.52, 6.22, 6.75], [8.81, 4.13, 7.05], [5.32, 9.02, 4.61], [1.0, 5.87, 3.46], [7.9, 8.29, 5.32], [9.72, 5.97, 4.78], [2.41, 0.86, 9.07], [9.13, 4.33, 2.64], [5.44, 3.99, 8.16], [8.4, 9.25, 3.2], [2.04, 7.86, 9.23], [7.16, 3.78, 1.27], [5.22, 2.59, 3.73], [4.52, 2.39, 5.25]], "N": [[6.77, 9.32, 7.34], [1.36, 3.54, 7.63], [3.61, 7.65, 0.95], [4.28, 0.3, 7.06], [0.37, 5.47, 8.91], [6.44, 1.99, 8.18], [3.07, 5.2, 9.37], [8.97, 3.03, 9.39], [2.03, 1.62, 6.4], [3.77, 2.56, 8.53], [4.68, 7.64, 8.2], [4.73, 0.21, 9.68], [3.71, 0.12, 2.3]], "Si": [[2.85, 2.86, 7.16], [3.68, 0.73, 3.91], [6.65, 6.05, 0.45], [0.15, 3.07, 0.97], [1.74, 5.07, 8.17], [9.62, 6.86, 9.63], [4.84, 8.34, 9.77], [8.84, 4.48, 8.49], [9.8, 0.71, 8.46], [0.41, 8.85, 5.52], [4.86, 1.27, 8.36], [0.55, 2.6, 6.38], [9.39, 0.07, 1.21], [5.25, 8.7, 6.89], [4.93, 0.83, 1.41], [7.55, 2.05, 9.52], [3.5, 5.96, 1.16], [9.64, 7.34, 2.77], [1.23, 3.67, 4.36], [7.2, 1.14, 6.86], [2.65, 0.04, 6.48], [7.57, 8.77, 8.77], [7.54, 1.69, 2.5], [4.13, 6.05, 8.04], [2.56, 8.78, 1.75], [1.98, 1.98, 2.94], [3.22, 3.36, 0.13]]}}, "density": {"method": "It's an input.", "g_per_cm3": 2.78}, "pressure": {"method": "The static pressure at that density, in r²SCAN+rVV10 by our DFT code.", "known_error": "It was within 1.5 GPa of VASP's in 19 films. It depends on the quench, and isn't a prediction of a deposited film's stress.", "caution": "Some of these results are doubtful; see the notes after them.", "gpa": 12.8, "notes_on_the_results": {"caution": ["At this density the quenched network is strongly compressed, so the values below aren't those of a film that is free of stress."]}}, "thermal_conductivity": {"method": "Calculated by the harmonic theory of Allen and Feldman, in r²SCAN+rVV10 without spin, by our plane-wave PAW DFT code. That relaxed the cell's atoms again at its volume, to 0.003 eV/Å, and found its force constants by perturbation theory, at 500 eV and the k-point (¼, ¼, ¼). They were interpolated to 4×4×4 wavevectors. The long-ranged forces of the Born charges are left out in this cell, where the filled and empty levels at that k-point, which may be a defect's, lie within 0.5 eV, and the levels there are smeared by 0.05 eV. A mode's diffusivity sums its couplings to the others by the heat flux, and we gave that sum's delta function a Gaussian's standard deviation of 2.2 meV, which is four spacings of the lower half of the modes. The modes have Bose–Einstein statistics, and the structure is frozen at every temperature. Anharmonicity, the long free paths of sound waves, any electrons' heat and a film's interfaces are left out.", "known_error": "It failed its check, and can read far too low. For 17 films of silicon nitride, silicon and carbon at room temperature, it gave a median 0.7 of the measured value, and 0.4 to 1.0 for eight in ten. It told them apart no better than one constant does. Hydrogenated silicon came out at a third of the measured value, and a bulk diamond-like carbon at under a tenth. Three carbon films read 0.8 to 1.5 at room temperature, and 0.4 to 0.9 at 100 K.", "cautions": ["Some of these results are doubtful; see the notes after them."], "at_300_k_w_per_m_k": 1.27, "along_x_y_and_z_at_300_k_w_per_m_k": [1.4, 1.02, 1.39], "by_temperature_w_per_m_k": {"100 K": 0.457, "150 K": 0.748, "200 K": 0.975, "250 K": 1.14, "300 K": 1.27, "400 K": 1.43, "500 K": 1.52, "600 K": 1.58}, "notes_on_the_results": {"cautions": ["In this cell, halving or doubling the Gaussian changes the value at 100 K by 23%."]}}, "run_times": ["r²SCAN+rVV10 relaxation, perturbation theory and Allen–Feldman sums in our DFT code (113 atoms): 484 s on 16 vCPUs (AMD EPYC)."]}